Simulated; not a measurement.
{"formula": "DyCo4B4", "space_group": "P4_2/nmc", "property": "electric field gradients and quadrupole couplings", "method": {"name": "r²SCAN", "program": "our DFT code", "known_error": "In our tests on 74 crystals, none a known magnet or with a U, 83 quadrupole couplings lay typically 10% from the measured ones, but small ones can be far off, and in four salts with nearly degenerate d orbitals Fe's Mössbauer splittings were mostly 1.6 to 3 times too large."}, "notes": ["The gradients are for atoms at rest. Vzz is the tensor's principal value of largest size. A coupling is the size of eQVzz/h, for the isotope's tabulated quadrupole moment Q (Stone, IAEA, INDC(NDS)-0833, 2021).", "In our tests on five metals of lanthanides with 4f in the core, each relaxed in both codes, our DFT code's and VASP's gradients at atoms other than the lanthanide and Pt differed by up to a quarter, and small ones and their asymmetries by more.", "Any hyperfine field from the 4f moments of Dy is left out.", "The remaining notes are on the crystal's structure and ground state.", "A real form can lie above another if it is made at high pressure or temperature. DFT can also misrank two forms, as r²SCAN puts rutile above anatase, and hcp Co above bcc.", "Dy is calculated as trivalent, with its 4f electrons held in the core, so their moment and levels are left out. Its PAW file is pslibrary's, regenerated with an added f projector that was set by agreement with VASP.", "r²SCAN puts the magnetic metals Cr, Fe and Co too low in energy beside many of their compounds, so one that has been made can seem unstable, most of all where that element is among its competing phases.", "r²SCAN can give a metal moments that are too large, or that the real one lacks, and can choose the wrong order."], "caution": "Some of these results are doubtful; see the notes after them.", "values": {"sites": {"Dy": {"Vzz_1e21_V_per_m2": null}, "Co": {"Vzz_1e21_V_per_m2": -2.16, "asymmetry": 0.8, "isotope": "59Co", "quadrupole_coupling_size_MHz": 21.9, "highest_NQR_line_MHz": 4.38}, "B": {"Vzz_1e21_V_per_m2": -0.6, "asymmetry": 0.3, "isotope": "11B", "quadrupole_coupling_size_MHz": 0.586, "highest_NQR_line_MHz": 0.297}}}, "structure": {"origin_choice": 2, "cell": {"a": 4.99, "c": 6.92}, "sites": [["Dy", "2a", 0.75, 0.25, 0.75], ["Co", "8g", 0.25, 0.5043, 0.6156], ["B", "8g", 0.25, 0.0744, 0.9097]], "relaxed_in": "r²SCAN", "starting_structure": "a calculated one from the Materials Project"}, "ground_state": {"method": "r²SCAN", "program": "our DFT code", "energy_above_hull_meV_per_atom": 11, "magnetic_order_without_4f_moments": "antiferromagnetic", "kind_of_order_is_decided_in_this_method": false}, "notes_on_the_results": {"notes": ["In 10²¹ V/m², Vzz comes out as −8.08 (asymmetry 0.02) at Dy. That isn't given as a value, since the 4f electrons are frozen as a round shell, which leaves out their own gradient.", "By Löwdin's projections, B's p orbital along the axis of Vzz holds 0.94 electrons, and the two across it 0.89 each on average. These counts move charge from anions to cations, so they compare only between sites with like neighbours, and to about 0.03 electron. In our tests an imbalance of under 0.2 electron followed the gradient poorly.", "At Co, a coarser mesh of k-points may change the gradient by up to a quarter, or by 0.04 × 10²¹ V/m² where it is small.", "The gradients are those of the magnetic state, whose order, uneven filling of the orbitals or slight distortion can give a site a gradient or an asymmetry that the structure's symmetry forbids. Where it makes a site's atoms differ, the largest is given. Vzz runs from −0.60 to −0.44 at B and from −2.16 to −1.77 at Co. An NQR line leaves out the hyperfine field of that order, which would split it.", "The remaining notes are on the crystal's structure and ground state.", "The crystal lies 11 meV per atom above another structure of this formula, one built by analogy with a form of SmCo₄B₄, in space group P4_2/n.", "The magnetic order is undecided, since the lowest states are too close to rank with confidence.", "In its magnetic order, a distortion strains the crystal by up to 0.5% and shifts atoms by up to 0.05 Å, which is averaged out in the structure that is given."]}, "run_times": {"this_property": ["Our DFT code, r²SCAN single point with electric field gradients, 2 runs (36 atoms, spin-polarised): 49 s (144 k-points) and 90 s (288 k-points) on 16 vCPUs (AMD EPYC).", "Our DFT code, r²SCAN single point (36 atoms, 256 k-points, spin-polarised): 2.3 min on 16 vCPUs (AMD EPYC).", "Together these used 74 vCPU-minutes."]}}